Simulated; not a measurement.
{"formula": "SrPuNbO6", "space_group": "P-31c", "property": "effective masses", "method": {"name": "r²SCAN without spin–orbit coupling or phonons, as the bare bands' conductivity masses, averaged over each edge's carriers at 300 K", "program": "The DFT code and BoltzTraP2 26.3.1"}, "notes": ["A carrier's mass is the harmonic mean over directions.", "The distance to the next band is the least at one k-point, among the states within 0.1 eV of the edge.", "The masses are averaged over magnetic domains.", "The moments are held in their order, which a real crystal may have lost at 300 K. Another order, even of nearly the same energy, can halve or double a heavy mass.", "Values are capped at 50 mₑ. A heavier mass is only rough, and the interpolation's noise can make it far too light.", "In reality an actinide's 5f bands are much changed by spin–orbit coupling and by correlation, which are left out, so the figures for any edge that is made of them are only a rough guide.", "The remaining notes are on the crystal's structure and ground state.", "A partly filled 5f shell has several states in r²SCAN, and a calculation can end in one that is up to 0.1 eV per atom above the lowest, with another gap and another ranking of the magnetic orders.", "r²SCAN puts the filled 5f levels of plutonium too high and the empty ones too low, so the real gap may be much wider than r²SCAN's, as it was by 1.5 to 2 eV in our tests of three dioxides.", "r²SCAN can choose the wrong magnetic order, or give one to a crystal that really has none."], "caution": "Some of these results are doubtful; see the notes after them.", "values": {"electron_mass_mₑ": "over 50", "electron_density_of_states_mass_mₑ": 24, "effective_density_of_conduction_states_at_300_K_per_cm3": 2.9e+21, "distance_to_the_next_conduction_band_of_its_spin_eV": 0.0, "hole_mass_mₑ": 30, "hole_masses_by_direction_mₑ": {"in the ab plane": 22, "along c": "over 50"}, "hole_density_of_states_mass_mₑ": 13, "effective_density_of_valence_states_at_300_K_per_cm3": 1.2e+21, "distance_to_the_next_valence_band_of_its_spin_eV": 0.01}, "structure": {"cell": {"a": 5.575, "c": 10.302}, "sites": [["Sr", "2b", 0, 0, 0], ["Pu", "2c", "1/3", "2/3", 0.25], ["Nb", "2d", "2/3", "1/3", 0.25], ["O", "12i", 0.018, 0.3839, 0.6446]], "relaxed_in": "r²SCAN", "starting_structure": "a calculated one from the Alexandria database"}, "ground_state": {"method": "r²SCAN", "program": "dft", "energy_above_hull_meV_per_atom": 83, "magnetic_order": "antiferromagnetic", "kind_of_order_is_decided_in_this_method": false}, "notes_on_the_results": {"notes": ["Electrons: 200 mₑ in all directions. Their density-of-states mass, with all bands and valleys, is 23.9 mₑ. At the edge's own wavevector, the next band of its spin lies 0.03 eV higher. Among the states within 0.1 eV of the edge, that vertical distance falls to zero.", "Holes: 22.3 mₑ in the ab plane and 100 along c, with a harmonic mean of 30.2. Their density-of-states mass, with all bands and valleys, is 13.4 mₑ. At the edge's own wavevector, the next band of its spin lies 0.08 eV lower. Among the states within 0.1 eV of the edge, that vertical distance falls to about 0.01 eV.", "The gap of these bands, 1.42 eV, is well under HSE06's, 3.20, so their edges may be other states than the real ones, or have other shapes.", "The magnetic cell is twice as large as the crystal's primitive cell. That folds the bands, so the next band can be the same one, brought from another wavevector.", "The remaining notes are on the crystal's structure and ground state.", "The ground state's moments on plutonium are the spins alone, without the orbital moments that spin–orbit coupling brings. The real moments on plutonium, and their order, may be quite different, or they may vanish.", "The magnetic order is undecided, since the states that were compared may fill their orbitals differently."], "on_the_method": {"known_error": "We have no test on magnets or on bands as narrow as its electrons' and holes', whose masses depend strongly on the functional, and whose real carriers often hop as small polarons."}}, "run_times": {"this_property": ["r²SCAN single point with band energies, 6 runs (36 atoms, 84 k-points, spin-polarised): from 4.0 min (bands at 31 k-points) to 13 min (bands at 160 k-points) on 32 vCPUs, summing to 39 min.", "BoltzTraP2, band interpolation and Boltzmann transport (36 atoms, 28 bands, 65 irreducible k-points): 5 s on 4 vCPUs (AMD EPYC).", "Together these used 21 vCPU-hours."]}}